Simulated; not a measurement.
{"property": "hyperfine couplings of a paramagnetic defect, as ESR and ENDOR would see them", "host": "germanium", "formula": "Ge", "defect": "Ru on a site of Ge", "symbol": "Ru_Ge", "charge": -1, "spin_S": "1/2", "method": "Every coupling is calculated by DFT, and not measured, in the plane-wave PAW program VASP 6.6.1 (a patched build), with the tensors as in Szász, Hornos, Marsman and Gali (Phys. Rev. B 88, 075202). Each is under its method's name: the screened hybrid HSE06; DD-PBE0, an unscreened hybrid with a share of 1/ε∞ = 0.065 of exact exchange (with ε∞ from HSE06 in our DFT code); the meta-GGA r²SCAN; or the GGA PBEsol. With less exact exchange a trapped carrier tends to spread further. The cell has 216 sites, on the measured lattice (at 298 K, doi:10.1107/S0021889875010965), with one mean-value k-point, a cutoff of 400 eV and the PAW files Ge_GW and Ru_sv_GW. The starting structure and the spin came from an earlier search over sites, shapes and spins, in r²SCAN and HSE06 in our DFT code. HSE06 relaxed it at that spin, aiming at forces under 0.05 eV/Å. Each method was then made self-consistent at that one structure and spin, from HSE06's orbitals. To show the one k-point's error, which is probably smaller in the hybrids, PBEsol was also run on a 2×2×2 Monkhorst–Pack mesh. The contact term includes VASP's perturbative term for the core's polarisation at Ru, which VASP finds with a GGA's potential in every method. It leaves out the frozen core's polarisation at Ge. No quadrupole coupling is given for Ge, as the field gradient there depends too much on the PAW file or on spin–orbit coupling. The calculation is scalar-relativistic, with no spin–orbit coupling, and so has no g shift and no orbital term. It has no vibrations either. Nuclear spins, moments and abundances are from EasySpin's table, after Stone (IAEA INDC(NDS)-0658 and 0650).", "lab_check": "For transition-metal guests' own nuclei, the method missed its check against 28 measured couplings: HSE06's median error in a coupling's size was 39%, with 8 within 30%. DD-PBE0's was 39%, r²SCAN's 51% and PBEsol's 48%. Even the 16 d³ and d⁵ ions of V to Fe, which have little orbital moment, were all too small in size in HSE06, by 30 to 57%. The 5 d⁷ and d⁸ ions of Co, Ni and Cu, whose orbital term is left out, were all too large, by 15 to 216%. For nuclei other than transition-metal guests' own, the method passed its check against 73 measured couplings of 45 centres: HSE06's median error in a coupling's size was 7%, with 65 within 30%. DD-PBE0's was 7%, r²SCAN's 10% and PBEsol's 19%. HSE06's median error in 16 measured quadrupole couplings' sizes was 8%, and 58 of 71 centres had the point group of their source's model. Signs weren't checked, and many of the measured values were read from abstracts or from others' tables. Another 8 measured centres have no finished calculation.", "known_error": "In tests in HSE06 on a few centres, the largest coupling of the atom with the most spin changed by up to 7% in a cell twice as large (5 centres, in SiC, AlN, Si₃N₄ and HfO₂), by up to 3% with a higher cutoff and finer grids (9 centres), and by under 1% when relaxed further (10). In the first two of those tests, weaker couplings changed by up to 11% and 6%. All of those were at the Γ point. For five more centres in smaller cells of InGaZnO₄, In₂O₃ and ZnO, three of them at a mean-value point, the higher cutoff and finer grids changed none by over 4%. In narrower gaps the spin reaches further, and the errors are larger: for Se⁺ in Si, in PBEsol, 512 sites on a mesh changed the nearest Si's coupling by about 20%, and a weaker one by over a factor of two. Each PAW file was tested on a few small radicals or free ions, against all-electron X2C in PySCF in the same functional, with the coupling's operator by our own code. Each isotope below has VASP's error in a for the worst test with s-like spin, and for the worst with pure p or d spin, whose a comes from polarisation alone, where there was such a test. Those errors are percentages of the all-electron HSE06 value, and a positive one lies on the side away from zero. With p or d spin, much of r²SCAN's and PBEsol's difference from HSE06 in a is this error in the core's treatment, so b and the atoms' spins compare the functionals more fairly. The field gradients weren't tested in that way. Quadrupole couplings of B, Zn, Ga, Ge and In may be somewhat off. Searching 47 defects again, with three times the random moves, found a state that was over 0.1 eV lower at 5 of their 154 stable charges (3%), all in oxides.", "definitions": "Couplings are for H = S·A·I, with the state's whole spin S, and include the sign of the isotope's magnetic moment. The isotropic part a is the contact term. The axial part b is half of the dipolar principal value of largest size, so an axial tensor has a + 2b along its axis and a − b across it. At g = 2, 28.0 MHz splits a line by 1 mT. Vzz is the electric field gradient's principal value of largest size, and η is |Vxx − Vyy|/|Vzz|. In the methods other than HSE06, b and Vzz are from the principal values whose axes lie nearest to HSE06's. An atom's spin is the net spin, in electrons, of all the space that is nearer to it than to any other atom, so a vacancy's is shared among its neighbours. The parts by angular momentum are those within its PAW sphere, which misses much of a diffuse orbital and can take in some of a neighbour's. Places are in Å from the defect's middle. They and the axes are in the Cartesian frame of the primitive cell below. A small v is a vacancy.", "notes": ["In PBEsol on the mesh most of the spin has spread or moved to other atoms than HSE06's, as when the level falls in a band, so the values there aren't of the same state.", "In PBEsol on the mesh a level is partly filled, or a filled one lies above an empty one, so there the state isn't a gapped ground state at this spin.", "In PBEsol the largest coupling of the atom with the most spin differs between the one k-point and the mesh by 105% of the larger, so the other methods' values may be rough too.", "Spin lies in the d shell of Ru. Except in high-spin d⁵ and octahedral d³, the missing orbital term can change its couplings by up to a factor of three, or even their sign.", "The quadrupole coupling of Ru may be somewhat off, through its PAW file."], "structure_in_HSE06": {"in_words": "One Ru lies on a 4-fold site of Ge, with 4 Ge at 2.34 to 2.37 Å.", "atoms_as_element_x_y_z_spin": ["Ru 0.00 0.00 0.00 0.43", "Ge -1.23 1.41 -1.41 0.02", "Ge 1.41 1.41 1.23 0.02", "Ge 1.41 -1.23 -1.41 0.02", "Ge -1.37 -1.37 1.37 0.08"]}, "spin_on_all_atoms_by_element": {"HSE06": {"Ge": 0.57, "Ru": 0.43}, "DD-PBE0": {"Ge": 0.71, "Ru": 0.29}, "r²SCAN": {"Ge": 0.65, "Ru": 0.35}, "PBEsol": {"Ge": 0.81, "Ru": 0.19}, "PBEsol on the mesh": {"Ge": 0.9, "Ru": 0.1}}, "isotopes": {"¹⁰¹Ru": {"I": "5/2", "γ/2π_MHz/T": -2.195, "Q_barn": 0.46, "natural_abundance_percent": 17.06, "tests_on_radicals": {"with pure d spin": {"all_electron_a_in_HSE06_MHz": 149, "VASP's_error_percent": {"HSE06": 1, "r²SCAN": 4, "PBEsol": 0}}}}, "⁷³Ge": {"I": "9/2", "γ/2π_MHz/T": -1.49, "Q_barn": -0.19, "natural_abundance_percent": 7.73, "tests_on_radicals": {"with s-like spin": {"all_electron_a_in_HSE06_MHz": -209, "VASP's_error_percent": {"HSE06": 1, "r²SCAN": -2, "PBEsol": 1}}, "with pure p spin": {"all_electron_a_in_HSE06_MHz": -60.2, "VASP's_error_percent": {"HSE06": -3, "r²SCAN": -14, "PBEsol": 0}}, "VASP's_error_in_b_in_HSE06_percent": 1}}}, "about_the_shells": "No symmetry was imposed on the runs. The approximate point group has those of the crystal's operations that keep the nearby atoms within 0.07 Å (0.2 Å in a flexible network, if its bonds match), and the main spins and their couplings within 15%, in HSE06 or on a mesh if one was run. Spins and tensors are averaged over it, since the supercell and its k-point often have less symmetry than the defect. Where they split like nuclei by more than that, the group found is too low. A shell is the nuclei of one element that lie about as far from the defect's middle and whose principal values match within about 5% of the largest, by symmetry or by chance. Its values are their mean, and its place, neighbours and axis are those of one of them. Only the defect's own atoms, those with the most spin and the most strongly coupled are given, and none that lies nearly as close to the defect's image in the next cell. The values are for one frozen structure, whose spin can be gathered on fewer atoms than ESR finds. A real centre that hops or tunnels between like distortions shows their average, and one on another of the host's sites may differ.", "approximate_point_group": "C3v", "shells": [{"nucleus": "¹⁰¹Ru", "count": 1, "role": "the defect's own and the one with the most spin in HSE06", "caution": "Some of these results are doubtful; see the notes after them.", "place_Å": "0.00 0.00 0.00", "neighbours": "4 Ge at 2.34 to 2.37 Å", "spin_on_each_atom": {"HSE06": 0.427, "DD-PBE0": 0.293, "r²SCAN": 0.35, "PBEsol": 0.191, "PBEsol on the mesh": 0.103}, "spin_in_its_sphere_in_HSE06": {"s": 0.002, "p": 0.023, "d": 0.289, "f": -0.001}, "isotropic_a_MHz": {"HSE06": 14.7, "DD-PBE0": 7.58, "r²SCAN": 16.1, "PBEsol": 3.26, "PBEsol on the mesh": -4.41}, "core's_part_of_a_in_HSE06_MHz": 7.97, "axial_b_MHz": {"HSE06": -24.7, "DD-PBE0": -18.7, "r²SCAN": -20.5, "PBEsol": -13.2, "PBEsol on the mesh": -3.53}, "principal_values_in_HSE06_MHz": [39.4, 39.4, -34.6], "axis_of_b_in_HSE06": "0.58 0.58 -0.58", "quadrupole_coupling_eQVzz/h_MHz": {"HSE06": -133, "DD-PBE0": -91.0, "r²SCAN": -109, "PBEsol": -53.3, "PBEsol on the mesh": -17.8}, "η_in_HSE06": 0.0, "notes_on_the_results": {"caution": ["Between the one k-point and the mesh, PBEsol differs by over a third in this shell's largest hyperfine coupling and quadrupole coupling, so every method is rough there."]}}, {"nucleus": "⁷³Ge", "count": 1, "caution": "Some of these results are doubtful; see the notes after them.", "place_Å": "-1.37 -1.37 1.37", "from_the_nearest_atom_with_the_most_spin_Å": 2.37, "neighbours": "1 Ru at 2.37 Å and 3 Ge at 2.45 Å", "spin_on_each_atom": {"HSE06": 0.083, "DD-PBE0": 0.076, "r²SCAN": 0.084, "PBEsol": 0.061, "PBEsol on the mesh": 0.03}, "spin_in_its_sphere_in_HSE06": {"s": 0.012, "p": 0.022}, "isotropic_a_MHz": {"HSE06": -45.5, "DD-PBE0": -32.9, "r²SCAN": -40.2, "PBEsol": -19.0, "PBEsol on the mesh": -4.69}, "axial_b_MHz": {"HSE06": -2.1, "DD-PBE0": -2.4, "r²SCAN": -2.4, "PBEsol": -2.2, "PBEsol on the mesh": -1.0}, "principal_values_in_HSE06_MHz": [-49.7, -43.4, -43.4], "axis_of_b_in_HSE06": "0.58 0.58 -0.58", "notes_on_the_results": {"caution": ["Between the one k-point and the mesh, PBEsol differs by over a third in this shell's largest hyperfine coupling, so every method is rough there."]}}, {"nucleus": "⁷³Ge", "count": 3, "caution": "Some of these results are doubtful; see the notes after them.", "place_Å": "0.05 2.89 -2.88", "from_the_nearest_atom_with_the_most_spin_Å": 4.08, "neighbours": "4 Ge at 2.45 Å", "spin_on_each_atom": {"HSE06": 0.035, "DD-PBE0": 0.031, "r²SCAN": 0.034, "PBEsol": 0.025, "PBEsol on the mesh": 0.011}, "spin_in_its_sphere_in_HSE06": {"s": 0.011, "p": 0.011, "d": 0.001}, "isotropic_a_MHz": {"HSE06": -40.4, "DD-PBE0": -42.8, "r²SCAN": -43.4, "PBEsol": -39.8, "PBEsol on the mesh": -15.3}, "axial_b_MHz": {"HSE06": -1.44, "DD-PBE0": -1.05, "r²SCAN": -1.36, "PBEsol": -0.71, "PBEsol on the mesh": -0.24}, "principal_values_in_HSE06_MHz": [-43.3, -39.4, -38.6], "axis_of_b_in_HSE06": "0.74 0.48 -0.48", "notes_on_the_results": {"caution": ["Between the one k-point and the mesh, PBEsol differs by over a third in this shell's largest hyperfine coupling, so every method is rough there."]}}, {"nucleus": "⁷³Ge", "count": 3, "caution": "Some of these results are doubtful; see the notes after them.", "place_Å": "-1.37 -4.21 4.21", "from_the_nearest_atom_with_the_most_spin_Å": 6.1, "neighbours": "4 Ge at 2.44 to 2.45 Å", "spin_on_each_atom": {"HSE06": 0.015, "DD-PBE0": 0.015, "r²SCAN": 0.016, "PBEsol": 0.013, "PBEsol on the mesh": 0.009}, "spin_in_its_sphere_in_HSE06": {"s": 0.006, "p": 0.004}, "isotropic_a_MHz": {"HSE06": -21.9, "DD-PBE0": -24.8, "r²SCAN": -24.1, "PBEsol": -24.6, "PBEsol on the mesh": -14.7}, "axial_b_MHz": {"HSE06": -0.56, "DD-PBE0": -0.44, "r²SCAN": -0.56, "PBEsol": -0.31, "PBEsol on the mesh": -0.14}, "principal_values_in_HSE06_MHz": [-23.1, -21.6, -21.1], "axis_of_b_in_HSE06": "0.83 0.39 -0.39", "notes_on_the_results": {"caution": ["Between the one k-point and the mesh, PBEsol differs by over a third in this shell's largest hyperfine coupling, so every method is rough there."]}}, {"nucleus": "⁷³Ge", "count": 3, "caution": "Some of these results are doubtful; see the notes after them.", "place_Å": "-1.36 4.30 -4.30", "from_the_nearest_atom_with_the_most_spin_Å": 6.23, "neighbours": "4 Ge at 2.45 Å", "spin_on_each_atom": {"HSE06": 0.022, "DD-PBE0": 0.022, "r²SCAN": 0.024, "PBEsol": 0.02, "PBEsol on the mesh": 0.009}, "spin_in_its_sphere_in_HSE06": {"s": 0.005, "p": 0.008}, "isotropic_a_MHz": {"HSE06": -20.0, "DD-PBE0": -24.6, "r²SCAN": -23.7, "PBEsol": -25.4, "PBEsol on the mesh": -14.0}, "axial_b_MHz": {"HSE06": -0.9, "DD-PBE0": -0.82, "r²SCAN": -0.94, "PBEsol": -0.64, "PBEsol on the mesh": -0.2}, "principal_values_in_HSE06_MHz": [-21.8, -19.2, -19.0], "axis_of_b_in_HSE06": "0.73 -0.48 0.48", "notes_on_the_results": {"caution": ["Between the one k-point and the mesh, PBEsol differs by over a third in this shell's largest hyperfine coupling, so every method is rough there."]}}, {"nucleus": "⁷³Ge", "count": 3, "caution": "Some of these results are doubtful; see the notes after them.", "place_Å": "0.05 -5.61 5.61", "from_the_nearest_atom_with_the_most_spin_Å": 7.94, "neighbours": "4 Ge at 2.44 to 2.45 Å", "spin_on_each_atom": {"HSE06": 0.01, "DD-PBE0": 0.011, "r²SCAN": 0.012, "PBEsol": 0.011, "PBEsol on the mesh": 0.005}, "spin_in_its_sphere_in_HSE06": {"s": 0.003, "p": 0.003}, "isotropic_a_MHz": {"HSE06": -12.1, "DD-PBE0": -14.9, "r²SCAN": -14.2, "PBEsol": -15.7, "PBEsol on the mesh": -6.39}, "axial_b_MHz": {"HSE06": -0.37, "DD-PBE0": -0.34, "r²SCAN": -0.39, "PBEsol": -0.25, "PBEsol on the mesh": -0.13}, "principal_values_in_HSE06_MHz": [-12.8, -11.8, -11.6], "axis_of_b_in_HSE06": "0.86 -0.36 0.36", "notes_on_the_results": {"caution": ["Between the one k-point and the mesh, PBEsol differs by over a third in this shell's largest hyperfine coupling, so every method is rough there."]}}, {"nucleus": "⁷³Ge", "count": 3, "place_Å": "-1.36 7.12 -7.12", "from_the_nearest_atom_with_the_most_spin_Å": 10.16, "neighbours": "4 Ge at 2.44 to 2.45 Å", "spin_on_each_atom": {"HSE06": 0.008, "DD-PBE0": 0.009, "r²SCAN": 0.009, "PBEsol": 0.008, "PBEsol on the mesh": 0.006}, "spin_in_its_sphere_in_HSE06": {"s": 0.003, "p": 0.002}, "isotropic_a_MHz": {"HSE06": -9.81, "DD-PBE0": -10.2, "r²SCAN": -11.0, "PBEsol": -7.88, "PBEsol on the mesh": -7.39}, "axial_b_MHz": {"HSE06": -0.27, "DD-PBE0": -0.28, "r²SCAN": -0.32, "PBEsol": -0.23, "PBEsol on the mesh": -0.08}, "principal_values_in_HSE06_MHz": [-10.4, -9.6, -9.49], "axis_of_b_in_HSE06": "0.92 -0.28 0.28"}, {"nucleus": "⁷³Ge", "count": 3, "place_Å": "0.05 5.71 -5.71", "from_the_nearest_atom_with_the_most_spin_Å": 8.08, "neighbours": "4 Ge at 2.44 to 2.45 Å", "spin_on_each_atom": {"HSE06": 0.008, "DD-PBE0": 0.008, "r²SCAN": 0.009, "PBEsol": 0.008, "PBEsol on the mesh": 0.005}, "spin_in_its_sphere_in_HSE06": {"s": 0.003, "p": 0.002}, "isotropic_a_MHz": {"HSE06": -9.69, "DD-PBE0": -9.68, "r²SCAN": -10.6, "PBEsol": -7.47, "PBEsol on the mesh": -7.46}, "axial_b_MHz": {"HSE06": -0.24, "DD-PBE0": -0.22, "r²SCAN": -0.28, "PBEsol": -0.2, "PBEsol on the mesh": -0.07}, "principal_values_in_HSE06_MHz": [-10.2, -9.58, -9.31], "axis_of_b_in_HSE06": "0.88 0.34 -0.34"}], "agreement_between_methods": {"about": "Each is against HSE06. The overlap is 1 − Σ|s − s′|/Σ(|s| + |s′|) over all atoms, and is 1 where their spins are the same. The counts and the mean are over the shells above that have a principal value of 5 MHz or more in HSE06, and the mean is of the changes' sizes, in the principal value whose axis lies nearest to that of HSE06's largest.", "DD-PBE0": {"overlap_of_the_atoms'_spins": 0.85, "shells_with_the_same_sign_of_a": "8 of 8", "same_strongest_shell": false, "mean_change_in_the_largest_principal_value_percent": 15}, "r²SCAN": {"overlap_of_the_atoms'_spins": 0.92, "shells_with_the_same_sign_of_a": "8 of 8", "same_strongest_shell": false, "mean_change_in_the_largest_principal_value_percent": 11}, "PBEsol": {"overlap_of_the_atoms'_spins": 0.7, "shells_with_the_same_sign_of_a": "8 of 8", "same_strongest_shell": false, "mean_change_in_the_largest_principal_value_percent": 27}}, "host_crystal": {"space_group": "Fd-3m", "primitive_cell_Å": ["0.0000 2.8289 -2.8289", "-2.8285 -2.8288 0.0000", "0.0000 2.8289 2.8289"], "supercell_matrix": [[3, 6, 3], [3, 0, 3], [3, 0, -3]], "nearest_image_Å": 17}, "run_times": ["a rough start in PBEsol or PBEsol+U, an HSE06 relaxation, and the couplings in HSE06 and then in the three other methods, and in PBEsol on a mesh, in VASP (216 atoms): 54,468 s on 32 vCPUs (AMD EPYC)."]}